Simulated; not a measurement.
{"formula": "MgIn2VO6", "space_group": "P1", "property": "magnetic ground state among collinear orders", "method": {"name": "r²SCAN+U (U = 1 eV on V)", "program": "dft", "known_error": "On oxides and halides with a U in our tests, it told rightly whether a magnet has a net moment or is an antiferromagnet in 158 of 184, missed measured ordered moments by 0.3 μB on average, and gave an order to 10 of 11 that really have none. Its competing phases and elements may have used any of our builds. Put on one zero, their energies agreed within 0.13 meV per atom in nine of ten, but about one magnetic run in fifty ended in another state."}, "notes": ["The moments are spins alone, and a site's is that within a sphere whose radius is about 0.4 of its atom's shortest bond.", "A label such as O2 counts that element's sites, in the structure's order.", "A U can give moments to a compound with one d electron that really has none, as it does the metal SrVO₃, and VO₂, whose ions really pair."], "caution": "Some of these results are doubtful; see the notes after them.", "structure": {"cell": {"a": 5.227, "b": 5.296, "c": 5.541, "alpha": 61.62, "beta": 89.63, "gamma": 60.68}, "sites": [["Mg", "1a", 0, 0, 0], ["In", "1a", 0.2897, 0.4306, 0.8494], ["In", "1a", 0.78, 0.4452, 0.3431], ["V", "1a", 0.4955, 0.0069, 0.4854], ["O", "1a", 0.1293, 0.5046, 0.1973], ["O", "1a", 0.2446, 0.9206, 0.6848], ["O", "1a", 0.3777, 0.9257, 0.1981], ["O", "1a", 0.6217, 0.1654, 0.6892], ["O", "1a", 0.7024, 0.1791, 0.2002], ["O", "1a", 0.8607, 0.5446, 0.6773]], "relaxed_in": "r²SCAN+U (U = 1 eV on V)", "starting_structure": "a calculated one from the Alexandria database"}, "values": {"magnetic_order": "ferromagnetic", "kind_of_order_is_decided_in_this_method": false, "net_moment_μB_per_formula_unit": 1.0, "magnetisation_T": 0.1, "site_moments_μB": {"V": 0.78, "O2": -0.05}, "list_of_orders": [{"order": "parallel spins", "energy_meV_per_magnetic_atom": 0}, {"order": "spins opposed in none of the V–V pairs at 5.23 Å, all at 5.55 Å and all at 5.61 Å", "energy_meV_per_magnetic_atom": 0.1}, {"order": "spins opposed in half of the V–V pairs at 5.23 Å, 1/4 at 5.55 Å and none at 5.61 Å", "energy_meV_per_magnetic_atom": 1.0}, {"order": "spins opposed in all of the V–V pairs at 5.23 Å, none at 5.55 Å and all at 5.61 Å", "energy_meV_per_magnetic_atom": 1.0}]}, "ground_state": {"method": "r²SCAN+U", "program": "dft", "energy_above_hull_meV_per_atom": 65}, "notes_on_the_results": {"notes": ["By their coarse meshes of k-points, the list's energies can be several meV off.", "The magnetic order is undecided, since the lowest states are too close to rank with confidence. One of them has opposed spins and no net moment, and the values are for another.", "This is the lowest state found from ten collinear starts. The list's distances and energies, per V, are from rougher runs with fewer k-points, on the structure relaxed from parallel spins. With the full k-points, and relaxed only where that promised a gain, the best other state lies 0.1 meV per V higher. The gap depends on the order: in r²SCAN+U and on the same k-points, another state, with opposed spins and no net moment, has a gap that is 0.15 eV wider. In the rougher runs, an opposed order at +1.8 meV per V has a gap in r²SCAN+U that is 0.31 eV wider than parallel spins'. The list leaves out further states, from +1.4 up.", "The electrons with a U may settle in several states, and this is the lowest that a search found in this cell."]}}